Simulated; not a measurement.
{"formula": "Li3Mn3TiO8", "space_group": "P-1", "property": "magnetic ground state among collinear orders", "method": {"name": "r²SCAN+U (U = 1.7 eV on Mn and 1.4 eV on Ti)", "program": "dft", "known_error": "On oxides and halides with a U in our tests, it told rightly whether a magnet has a net moment or is an antiferromagnet in 158 of 184, missed measured ordered moments by 0.3 μB on average, and gave an order to 10 of 11 that really have none. Its competing phases and elements may have used any of our builds. Put on one zero, their energies agreed within 0.13 meV per atom in nine of ten, but about one magnetic run in fifty ended in another state."}, "notes": ["The moments are spins alone, and a site's is that within a sphere whose radius is about 0.4 of its atom's shortest bond.", "A label such as Mn2 counts that element's sites, in the structure's order.", "The crystal's structure is within 0.1 Å of space group C2/m.", "In our tests on oxides, the gap in r²SCAN with a U missed measured ones by 0.5 eV on average, and was about as often too wide as too narrow."], "caution": "Some of these results are doubtful; see the notes after them.", "values": {"magnetic_order": "ferrimagnetic", "kind_of_order_is_decided_in_this_method": false, "net_moment_μB_per_formula_unit": 4.0, "magnetisation_T": 0.31, "site_moments_μB": {"Mn2": 3.33, "Mn1": -3.32, "Mn3": 3.33, "O2": 0.05, "O1": -0.05, "O3": 0.05}, "list_of_orders": [{"order": "spins opposed in all of the Mn1–Mn2 pairs at 2.85 Å, all of the Mn2–Mn3 pairs at 3.05 Å and none of the Mn1–Mn3 pairs at 5.08 Å", "energy_meV_per_magnetic_atom": -34}, {"order": "spins opposed in all of the Mn1–Mn2 pairs at 2.85 Å, all of the Mn2–Mn3 pairs at 3.05 Å and all of the Mn1–Mn3 pairs at 5.08 Å", "energy_meV_per_magnetic_atom": -34}, {"order": "the ground state's order (spins opposed in all of the Mn1–Mn2 pairs at 2.85 Å, none of the Mn2–Mn3 pairs at 3.05 Å and all of the Mn1–Mn3 pairs at 5.08 Å)", "energy_meV_per_magnetic_atom": -34}, {"order": "parallel spins", "energy_meV_per_magnetic_atom": 0}]}, "structure": {"cell": {"a": 5.692, "b": 5.86, "c": 5.998, "alpha": 118.04, "beta": 118.26, "gamma": 90.18}, "sites": [["Li", "1a", 0, 0, 0], ["Li", "1d", 0.5, 0, 0], ["Li", "1g", 0, 0.5, 0.5], ["Mn", "1c", 0, 0.5, 0], ["Mn", "1e", 0.5, 0.5, 0], ["Mn", "1f", 0.5, 0, 0.5], ["Ti", "1b", 0, 0, 0.5], ["O", "2i", 0.2565, 0.7864, 0.5163], ["O", "2i", 0.2406, 0.2141, 0.4839], ["O", "2i", 0.2449, 0.7167, 0.99], ["O", "2i", 0.2263, 0.2522, 0.9527]], "relaxed_in": "r²SCAN+U (U = 1.7 eV on Mn and 1.4 eV on Ti)", "starting_structure": "a calculated one from the Materials Project"}, "ground_state": {"method": "r²SCAN+U", "program": "dft", "energy_above_hull_meV_per_atom": 66}, "notes_on_the_results": {"notes": ["By their coarse meshes of k-points, the list's energies can be several meV off.", "The magnetic order is undecided, since the lowest states are too close to rank with confidence. One of them has opposed spins and no net moment, and the values are for another. Spins are opposed in all of the Mn1–Mn2 pairs at 2.85 Å and in all of the Mn1–Mn3 pairs at 3.05 Å.", "This is the lowest state found from 27 collinear starts. The list's distances and energies, per Mn, are from rougher runs with fewer k-points, on one structure close to the final one. With the two compared states relaxed and with the full k-points, this state lies 34 meV per Mn below parallel spins. The list leaves out further states, from −34 up.", "The electrons with a U may settle in several states, and this is the lowest that a search found in this cell."]}}